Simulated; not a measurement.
{"formula": "Y2OsB6", "space_group": "Pbam", "property": "relaxed structure and formation energy", "method": {"name": "r²SCAN", "program": "dft", "known_error": "On alloys and other crystals with few anions or none in our tests, it missed measured formation enthalpies by 0.05 eV per atom and volumes by 1.5% on average. Its competing phases and elements may have used any of our builds. Put on one zero, their energies agreed within 0.13 meV per atom in nine of ten, but about one magnetic run in fifty ended in another state."}, "notes": ["A learned potential took the relaxation's first steps, and DFT finished it. No distortion of lower symmetry was looked for, except any that an order of spins or orbitals brings, so the crystal may be unstable against one.", "The values with spin–orbit coupling rest on a further run, with no atom moved. All the others leave it out.", "The hull is built from a list of measured and predicted phases of these elements, in the same method. Most of those were relaxed by a learned potential and then loosely by DFT, which in a few left the potential's cell as it was.", "In our tests the cohesive energies of 22 transition metals missed by 0.4 eV per atom on average, and a compound carries its elements' errors in proportion.", "The states at the Fermi level are averaged over about 0.1 eV.", "A label such as Y1 counts that element's sites, in the structure's order.", "The formation energy is relative to hcp Y (ferromagnetic in r²SCAN, unlike the real metal; the moments lower that metal by about 40 meV per Y atom), hcp Os and α-rhombohedral B.", "Our list of phases has no other structure of this formula, so none was compared."], "structure": {"cell": {"a": 9.157, "b": 11.527, "c": 3.656}, "sites": [["Y", "4g", 0.0558, 0.1264, 0], ["Y", "4g", 0.1776, 0.4137, 0], ["Os", "4g", 0.1375, 0.6785, 0], ["B", "4h", 0.0161, 0.2868, 0.5], ["B", "4h", 0.0537, 0.5675, 0.5], ["B", "4h", 0.112, 0.9689, 0.5], ["B", "4h", 0.1323, 0.8139, 0.5], ["B", "4h", 0.2097, 0.2326, 0.5], ["B", "4h", 0.2469, 0.58, 0.5]], "relaxed_in": "r²SCAN", "before_relaxation": {"source": "a calculated one from the Materials Project", "space_group": "Pbam", "cell": {"a": 9.159, "b": 11.53, "c": 3.657}, "sites": [["Y", "4g", 0.0559, 0.1264, 0], ["Y", "4g", 0.1778, 0.4138, 0], ["Os", "4g", 0.1373, 0.6785, 0], ["B", "4h", 0.0163, 0.2869, 0.5], ["B", "4h", 0.0537, 0.5674, 0.5], ["B", "4h", 0.1117, 0.969, 0.5], ["B", "4h", 0.1321, 0.814, 0.5], ["B", "4h", 0.2097, 0.2329, 0.5], ["B", "4h", 0.2469, 0.5801, 0.5]]}}, "values": {"formation_energy_eV_per_atom": -0.712, "energy_above_hull_meV_per_atom": 0, "cohesive_energy_eV_per_atom": 6.66, "band_gap_eV": 0.0, "states_at_fermi_level_per_eV_per_atom": 0.07, "unenhanced_sommerfeld_coefficient_mJ_per_K2_per_mol_of_atoms": 0.16, "density_g_per_cm3": 7.45, "volume_Å3_per_atom": 10.72, "magnetic_order": "none", "formation_energy_with_spin_orbit_eV_per_atom": -0.709, "band_gap_with_spin_orbit_eV": 0.0, "states_at_fermi_level_with_spin_orbit_per_eV_per_atom": 0.07, "dimensions_of_bonding": 3, "is_polar": false, "nearest_neighbours_Å": {"B–B": 1.72, "Os–B": 2.34, "Y–B": 2.6}, "neighbours": {"Y1": "12 B at 2.60 to 2.63 Å, 2 Os at 2.86 and 2.87 Å and 6 Y (1 at 3.09 and 5 at 3.46 to 3.66 Å)", "Y2": "14 B at 2.72 to 2.81 Å, 3 Os (2 at 3.07 and 1 at 3.20 Å) and 5 Y at 3.46 to 3.66 Å", "Os": "10 B at 2.34 to 2.40 Å and 5 Y at 2.86 to 3.20 Å", "B1, B2, B5 and B6": "3 B at 1.72 to 1.88 Å, 2 Os at 2.34 to 2.39 Å and 4 Y at 2.61 to 2.81 Å", "B3": "2 B at 1.80 and 1.82 Å (129° apart) and 6 Y (4 at 2.63 and 2 at 2.73 Å)", "B4": "3 B (1 at 1.72, 1 at 1.79 and 1 at 1.80 Å), 2 Os at 2.40 Å and 4 Y (2 at 2.60 and 2 at 2.77 Å)"}, "shortest_distances_of_other_pairs_Å": {"Os–Os": 3.66}, "lowest_mixture_of_other_formulas": [{"formula": "Y3OsB7", "space_group": "Cmcm", "share_of_atoms": 0.489, "formation_energy_eV_per_atom": -0.686, "structure_is_by_analogy": true}, {"formula": "YOsB4", "space_group": "Pbam", "share_of_atoms": 0.4, "formation_energy_eV_per_atom": -0.631, "structure_is_from": "the Materials Project"}, {"formula": "YB4", "space_group": "P4/mbm", "share_of_atoms": 0.111, "formation_energy_eV_per_atom": -0.66, "structure_is_from": "the Materials Project"}], "energy_above_that_mixture_meV_per_atom": -51}, "notes_on_the_results": {"notes": ["The relaxed crystal is itself among the listed phases, one from the Materials Project, and the Materials Project or the COD lists a sample in its space group.", "No lower state came from starting with parallel spins."]}, "run_times": {"relaxation_and_ground_state": ["The learned potential PET-MAD, first guess at the structure, which DFT may not use (36 atoms): 15 s on 4 vCPUs (AMD EPYC).", "r²SCAN single point (36 atoms, 24 k-points, spin-polarised): 29 s on 4 vCPUs (AMD EPYC).", "r²SCAN single point, 4 runs (36 atoms): from 11 s (84 k-points, light settings) to 18 s (240 k-points) on 16 vCPUs (AMD EPYC), summing to 55 s.", "r²SCAN relaxation (36 atoms, 108 k-points, 6 steps): 21 s on 16 vCPUs (AMD EPYC).", "r²SCAN single point with band energies (36 atoms, 144 k-points, bands at 132 k-points): 30 s on 16 vCPUs (AMD EPYC).", "r²SCAN single point with density of states (36 atoms, 48 k-points, 384-point k-mesh for the density of states): 19 s on 16 vCPUs (AMD EPYC).", "r²SCAN+SOC single point with density of states (36 atoms, 48 k-points, 384-point k-mesh for the density of states): 66 s on 16 vCPUs (AMD EPYC).", "Together these used 54 vCPU-minutes."]}}